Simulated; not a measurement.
{"formula": "CrSb2S6", "space_group": "C2/m", "property": "lattice thermal conductivity", "of": {"temperature_K": 600}, "method": {"name": "the phonons' Boltzmann equation with three-phonon, four-phonon and isotope scattering but none by electrons or spins, and wave-like tunnelling between branches, on forces from r²SCAN+rVV10", "program": "The DFT code, phono3py 4.13 and FourPhonon 1.3, with our own scripts for the force constants", "known_error": "In our test on six metals, against the lattice's part in published calculations that have the electrons' scattering, three came within 15% and three were about 2 to 4 times too high, and four carbides and nitrides that we checked for their high values were 4 to 9 times too high."}, "notes": ["The crystal is taken as perfectly ordered, and any mixing of its elements on one kind of site, as in a solid solution, would usually lower the conductivity, and greatly if their masses differ widely.", "The conductivity is a mean over directions, for the perfect lattice as it is at 0 K, whether or not that survives to this temperature.", "The force constants were fitted to the forces in 78 randomly displaced supercells, without the long-range forces of Born charges, which need a gap.", "Across weak bonds the value is the least sure: in three layered crystals, other random supercells moved it by 11 to 24%, and the ratio of the best direction to the worst by up to 37%.", "The forces are those of the antiferromagnetic state that was calculated, at 0 K. Heat that the spins carry is left out, and so is their scattering of phonons. That scattering would lower the lattice's part, above all where the spins are disordered.", "The strongest bonds set the cubic forces' share, which says little of a loosely held atom.", "The carriers' medians are weighted by the heat that each mode carries, and that of the free path needn't be the product of the other two. These medians follow whichever modes still carry the heat, so more scattering can raise them.", "The carriers' speed along a direction is only its part that way, and the figures that name no direction are of the mean.", "Branches are counted from the lowest at each wavevector.", "The phonons' mesh has 918 wavevectors, and a listed mode's share of the heat is that of all its equivalent wavevectors together. The modes nearest Γ also stand for the longer waves that the mesh misses, so their shares, and those of the lowest frequencies, depend on the mesh.", "Tunnelling between branches is in the conductivity, and is left out of the shares of the heat and of the medians.", "An element's sites are numbered in the order in which the structure lists them.", "The heat capacity and the diffusivity too are the vibrations' alone.", "The supercells' electrons are smeared by 0.2 eV, which weakens any anomaly that comes from the Fermi surface.", "Wavevectors q are in the reciprocal axes of the conventional cell.", "The values leave out spin–orbit coupling.", "The remaining notes are on the crystal's structure and ground state.", "Without a U, r²SCAN+rVV10 can turn an insulating sulfide or selenide with moments into a metal, as r²SCAN did GaV₄S₈ in our tests, though most such metals had no gap in HSE06 either.", "r²SCAN+rVV10 can give a metal moments that are too large, or that the real one lacks, and can choose the wrong order."], "caution": "Some of these results are doubtful; see the notes after them.", "values": {"conductivity_W_per_m_K": 3.3, "conductivity_by_axis_W_per_m_K": {"a": 2.4, "b": 5.0, "c": 1.9}, "principal_conductivities_W_per_m_K": [0.99, 4.0, 5.0], "isotopically_pure_conductivity_W_per_m_K": 3.4, "conductivity_in_100_nm_grains_W_per_m_K": 2.4, "conductivity_by_axis_within_one_100_nm_grain_W_per_m_K": {"a": 1.6, "b": 3.9, "c": 1.3}, "frequency_below_which_heat_is_carried_in_100_nm_grains_cm-1": {"50%": 60, "90%": 130}, "percent_of_heat_by_the_lowest_three_branches_in_100_nm_grains": 57, "lattice_thermal_diffusivity_mm2_per_s": 1.8, "isochoric_heat_capacity_MJ_per_m3_K": 1.85, "heat_carriers": {"median_free_path_nm": 25, "median_speed_km_per_s": 2.7, "median_lifetime_ps": 7.8, "percent_of_heat_capacity_that_carries_half_the_heat": 1.2}, "heat_carriers_along_the_best_direction": {"median_speed_km_per_s": 2.2, "median_lifetime_ps": 5.0, "percent_of_heat_capacity_that_carries_half_the_heat": 1.2}, "heat_carriers_along_the_worst_direction": {"median_speed_km_per_s": 1.6, "median_lifetime_ps": 31, "percent_of_heat_capacity_that_carries_half_the_heat": 0.12}, "frequency_below_which_heat_is_carried_cm-1": {"50%": 46, "90%": 119}, "percent_of_heat_by_frequency_cm-1": {"0 to 20": 10, "20 to 40": 35, "40 to 60": 17, "60 to 80": 11, "80 to 100": 11, "100 to 120": 6, "120 to 140": 4, "140 to 160": 1, "over 160": 4}, "percent_of_heat_by_branch": {"1": 22, "2": 20, "3": 24, "4": 12, "5": 9, "6": 3, "7 to 27": 9}, "modes_that_carry_the_most_heat": [{"branch": 3, "at": "q = (0, 0, 1/9)", "equivalent_wavevectors": 2, "frequency_cm-1": 24, "speed_km_per_s": 5.5, "lifetime_ps": 42, "percent_of_heat": 2.9}, {"branch": 3, "at": "q = (0, 1/17, 0)", "equivalent_wavevectors": 2, "frequency_cm-1": 30, "speed_km_per_s": 5.4, "lifetime_ps": 32, "percent_of_heat": 2.3}, {"branch": 3, "at": "q = (1/3, 1/17, −1/9)", "equivalent_wavevectors": 4, "frequency_cm-1": 36, "speed_km_per_s": 5.0, "lifetime_ps": 18, "percent_of_heat": 2.2}, {"branch": 3, "at": "q = (1/3, 0, 0)", "equivalent_wavevectors": 2, "frequency_cm-1": 34, "speed_km_per_s": 5.4, "lifetime_ps": 19, "percent_of_heat": 1.9}, {"branch": 3, "at": "q = (0, 1/17, 1/9)", "equivalent_wavevectors": 4, "frequency_cm-1": 38, "speed_km_per_s": 5.4, "lifetime_ps": 14, "percent_of_heat": 1.7}, {"branch": 2, "at": "q = (1/3, 0, −1/9)", "equivalent_wavevectors": 2, "frequency_cm-1": 15, "speed_km_per_s": 3.0, "lifetime_ps": 58, "percent_of_heat": 1.6}, {"branch": 3, "at": "q = (1/3, 1/17, 0)", "equivalent_wavevectors": 4, "frequency_cm-1": 47, "speed_km_per_s": 5.4, "lifetime_ps": 9.1, "percent_of_heat": 1.3}, {"branch": 1, "at": "q = (0, 1/17, 1/9)", "equivalent_wavevectors": 4, "frequency_cm-1": 15, "speed_km_per_s": 2.1, "lifetime_ps": 66, "percent_of_heat": 1.3}], "heat_capacity_weighted_anharmonic_linewidth_percent_of_frequency": 3.7, "cubic_forces_at_classical_thermal_displacements_percent_of_harmonic": 24, "four_phonon_percent_of_heat_carrying_phonons_scattering": 10, "tunnelling_percent_of_conductivity": 5}, "structure": {"cell": {"a": 15.557, "b": 3.601, "c": 7.197, "beta": 103.2}, "sites": [["Cr", "2a", 0, 0, 0], ["Sb", "4i", 0.3394, 0, 0.6729], ["S", "4i", 0.1587, 0, 0.074], ["S", "4i", 0.1653, 0, 0.5889], ["S", "4i", 0.5033, 0, 0.7743]], "relaxed_in": "r²SCAN+rVV10", "starting_structure": "a calculated one from the Alexandria database"}, "ground_state": {"method": "r²SCAN+rVV10", "program": "dft", "energy_above_hull_meV_per_atom": 57, "magnetic_order": "antiferromagnetic", "kind_of_order_is_decided_in_this_method": false}, "notes_on_the_results": {"notes": ["Its phonons live so long that scattering by electrons, which is left out, may well dominate. So the conductivity may be several times too high, and fall too fast with temperature.", "The direction of the lowest principal value lies 33° from c.", "In r²SCAN+rVV10 the crystal has no gap, or one of under 0.1 eV. Heat that electrons carry, which is most of a good metal's, is left out, and so is their scattering of phonons. In our test, InAs, InSb and black phosphorus, whose calculated gaps are under 0.1 eV, came within 13% of their measured conductivities. Cu, TiC and θ-TaN came within 15% of the lattice's part in published calculations that have that scattering, but W was 4 times as high. Al was about 2 to 3.5 times as high as published even without it. TiN, HfN, TaC and NbC, which were checked for their high values, were 4 to 9 times as high as published lattice parts.", "The conductivity would be 12% higher without four-phonon scattering, and 3% lower in the relaxation-time approximation.", "Our own correction for the longest sound waves, which phono3py's mesh samples poorly, gives 11% of the conductivity.", "The grains' walls are taken to scatter every phonon. The conductivity in grains includes 0.17 W/(m K) of tunnelling, which was calculated again with the walls' scattering added to the modes' widths. The values by axis within one grain include tunnelling.", "Tunnelling isn't calculated again for the mean values without four-phonon scattering and with one isotope of each element, but is held at 0.17 W/(m K).", "By the fitted force constants, the lowest optical mode at Γ is 61 cm⁻¹, with 75% of its kinetic energy on Sb and 25% on S (12% on S1); and the lowest mode of the waves that double the cell, at q = (1, 0, 1/2), is 29 cm⁻¹, moving the atoms mostly along b, with 54% of its kinetic energy on Sb and 36% on S (13% on S1 and 12% on S2). Under 40 cm⁻¹ the fit can be off by tens of cm⁻¹, and can hide a weak instability. A mode can be low because its atoms are heavy, so these shares needn't show which atom is held most loosely.", "A separate calculation of its harmonic spectrum, by frozen waves, found no imaginary mode at its own wavevectors.", "The remaining notes are on the crystal's structure and ground state.", "The magnetic order is undecided, since the lowest states are too close to rank with confidence."]}, "run_times": {"this_property": ["Drawing of randomly displaced supercells: 2 s on 4 vCPUs (Intel Xeon).", "r²SCAN+rVV10 single point, 82 runs (spin-polarised): from 40 s (54 atoms, 18 k-points) to 5.0 min (90 atoms, 12 k-points) on 16 vCPUs, summing to 2.3 h.", "phono3py and FourPhonon, phonon Boltzmann transport with three-phonon scattering and randomly sampled four-phonon processes, after a fit of force constants to given forces (9 atoms, 918 three-phonon q-points): 4.0 min on 16 vCPUs (AMD EPYC).", "Together these used 37 vCPU-hours."]}}